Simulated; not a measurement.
{"formula": "Rb3PrTb2Te6", "space_group": "C2/m", "property": "Bader charges", "method": {"name": "r²SCAN+rVV10, with Bader's analysis of the density", "program": "our DFT code", "known_error": "In our tests on ten compounds of lanthanides with 4f in the core, our DFT code's charge on the lanthanide was 0.03 to 0.08 e higher than VASP's, and no other element's differed by more."}, "notes": ["A Bader charge is not an oxidation state: in a salt it's usually smaller, and in an alloy it also counts how the atoms share the space.", "Our own script averages the atoms' charges, and gives any maximum of the density on a bond between two like atoms of a non-metal or metalloid to those atoms.", "The values leave out spin–orbit coupling.", "The remaining notes are on the crystal's structure and ground state.", "Pr and Tb are calculated as trivalent, with their 4f electrons held in the core, so those moments and levels are left out. Their PAW files are pslibrary's, regenerated with an added f projector that was set by agreement with VASP.", "The gap in r²SCAN+rVV10 is typically 20 to 30% too narrow, by our tests.", "With spin–orbit coupling a gap in r²SCAN+rVV10 is usually too narrow, so it needn't be nearer the real one than the gap without.", "The ground state's values with spin–orbit coupling are our DFT code's without it, plus the changes that VASP finds in r²SCAN, since our DFT code can't add it with our PAW files that hold 4f electrons in the core."], "caution": "The crystal's structure or ground state is in some doubt; see the notes after the results.", "structure": {"cell": {"a": 7.869, "b": 13.63, "c": 8.841, "beta": 107.27}, "sites": [["Rb", "2a", 0, 0, 0], ["Rb", "4g", 0, 0.3361, 0], ["Pr", "2d", 0, 0.5, 0.5], ["Tb", "4h", 0, 0.1671, 0.5], ["Te", "4i", 0.2261, 0, 0.7039], ["Te", "8j", 0.2394, 0.3291, 0.7052]], "relaxed_in": "r²SCAN+rVV10", "starting_structure": "a calculated one from the Alexandria database"}, "values": {"mean_charges_e": {"Rb": 0.78, "Pr": 1.79, "Tb": 1.8, "Te": -1.29}, "mean_basin_volumes_Å3": {"Rb": 29.7, "Pr": 22.3, "Tb": 18.6, "Te": 50.7}}, "ground_state": {"method": "r²SCAN+rVV10", "program": "our DFT code", "energy_above_hull_meV_per_atom": 2, "magnetic_order_without_4f_moments": "none"}, "notes_on_the_results": {"notes": ["The remaining notes are on the crystal's structure and ground state.", "The ground state's band edges weren't searched for again with spin–orbit coupling, so its gap with that may be too wide."]}, "run_times": {"this_property": ["Our DFT code, r²SCAN+rVV10 single point with Bader charges (12 atoms, 100 k-points): 9 s on 16 vCPUs (AMD EPYC)."]}}